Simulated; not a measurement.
{"formula": "SrRhPtGa2", "space_group": "I-4m2", "property": "electric field gradients and quadrupole couplings", "method": {"name": "r²SCAN", "program": "dft", "known_error": "These runs use's own PAW data, which differ from the ground state's."}, "notes": ["The gradients are for atoms at rest. Vzz is the tensor's principal value of largest size. A coupling is the size of eQVzz/h, for the isotope's tabulated quadrupole moment Q (Stone, IAEA, INDC(NDS)-0833, 2021).", "Spin–orbit coupling is left out, which can move the gradients at and beside Pt. In our tests it moved some heavy elements' by next to nothing, and Bi's in Bi₂Se₃ by over half.", "We haven't compared a gradient at Pt with measurement, so the known error doesn't cover it."], "caution": "Some of these results are doubtful; see the notes after them.", "structure": {"cell": {"a": 4.251, "c": 10.72}, "sites": [["Sr", "2a", 0, 0, 0], ["Rh", "2c", 0, 0.5, 0.25], ["Pt", "2d", 0, 0.5, 0.75], ["Ga", "4e", 0, 0, 0.3704]], "relaxed_in": "r²SCAN", "starting_structure": "a calculated one from the Alexandria database"}, "values": {"sites": {"Sr": {"Vzz_1e21_V_per_m2": -6.98, "asymmetry": 0.0, "isotope": "87Sr", "quadrupole_coupling_size_MHz": 51.5, "highest_NQR_line_MHz": 8.58}, "Rh": {"Vzz_1e21_V_per_m2": 1.03, "asymmetry": 0.0}, "Pt": {"Vzz_1e21_V_per_m2": 8.8, "asymmetry": 0.0, "Vzz_axis": "along c"}, "Ga": {"Vzz_1e21_V_per_m2": 1.48, "asymmetry": 0.12, "isotope": "69Ga", "quadrupole_coupling_size_MHz": 6.1, "highest_NQR_line_MHz": 3.06}}}, "ground_state": {"method": "r²SCAN", "program": "dft", "energy_above_hull_meV_per_atom": 32, "magnetic_order": "none"}, "notes_on_the_results": {"notes": ["By Löwdin's projections in the DFT code, Pt's d orbitals hold 8.98 electrons, and dxy + dx²−y² − (dxz + dyz)/2 − dz² is −0.08, with z along the axis of Vzz. These counts move charge from anions to cations, so they compare only between sites with like neighbours, and to about 0.03 electron. A positive imbalance makes Vzz more positive, but uneven p orbitals, which aren't counted, often outweigh it.", "The gradient at Pt is what is left of large parts that cancel.", "At Sr, Rh and Ga, a coarser mesh of k-points may change the gradient by up to a quarter, or by 0.04 × 10²¹ V/m² where it is small."]}, "run_times": {"this_property": ["r²SCAN single point with electric field gradients (5 atoms, 4,000 k-points): 72 s on 4 vCPUs (Intel Xeon).", "r²SCAN single point with electric field gradients on a coarser k-mesh as a check (5 atoms, 1,944 k-points): 20 s on 4 vCPUs (Intel Xeon).", "r²SCAN single point (5 atoms, 864 k-points): 12 s on 4 vCPUs (AMD EPYC).", "Together these used 6.9 vCPU-minutes."]}}